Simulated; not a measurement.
{"series": "Core levels after adsorption of water and the alcohols, ROH, on bare Ta(110)", "what_changes": "the group R", "about": "These values are gathered from the members' own records, and the series may have further members that aren't given here. A pair of members is compared in the methods that have both. The methods disagree on it if two put it in opposite orders, each by more than any stated margin, and it's otherwise too close to tell if one is within that margin. Signs are counted likewise. A percentage is null where the mean size is within the margin. Agreement between methods doesn't show that they're right.", "quantities": [{"quantity": "O 1s binding energy from the Fermi level, in eV", "methods_and_checks": ["Plane-wave PAW DFT in VASP 6.6.1, as the difference of total energies with and without a core hole, corrected on a surface for the hole's periodic images. Each functional takes the same structure, which r²SCAN+rVV10 in our DFT code relaxed, mostly from a learned potential's proposal. Each element's binding energies are tied to one measured line, so the functionals' agreement on their size shows little, and it's their changes between members that test them. The runs have a frozen core, and on our test molecules r²SCAN's 2p shifts of Al, Si, P and S were on average 6 to 7% larger than all-electron PySCF's, by up to 0.6 eV, and some metals' were off by as large a share or more. A small shift whose initial- and final-state parts nearly cancel can be off by a larger one. A member with unlike atoms of an element gives the sort that its note names. Unless the quantity names an element, that atom can be of another element from one member to the next, as the one that binds comes first. Outside metals each face has its own zero, its vacuum level, so a change of binding energy between faces includes that of their potentials, and spectra wouldn't show it as it stands. Members can differ in their site and coverage, and their own records have the known errors."], "members": [{"member": "MeOH", "note": "1s of O in MeOH, bonded to H and C, and to 2 Ta of the surface", "r²SCAN": 533.81, "RPBE": 533.78, "PBEsol": 533.87}, {"member": "EtOH", "note": "1s of O in EtOH, bonded to H and C, and to 2 Ta of the surface", "r²SCAN": 533.74, "RPBE": 533.72, "PBEsol": 533.81}, {"member": "iPrOH", "note": "1s of O in iPrOH, bonded to H and C, and to 2 Ta of the surface", "r²SCAN": 533.65, "RPBE": 533.63, "PBEsol": 533.71}], "agreement": {"margin": 0.1, "all methods": {"on_each_member's_sign": {"agree": 3, "disagree": 0}, "on_each_pair's_order": {"agree": 1, "disagree": 0, "too_close_to_tell": 2}}, "RPBE against r²SCAN": {"on_each_member's_sign": {"agree": 3, "disagree": 0}, "on_each_pair's_order": {"agree": 1, "disagree": 0, "too_close_to_tell": 2}, "mean_difference": -0.0233, "mean_absolute_difference_as_percent_of_the_mean_size": 0.0, "mean_absolute_difference_in_changes_between_members_as_percent_of_their_mean_size": 6.2}, "PBEsol against r²SCAN": {"on_each_member's_sign": {"agree": 3, "disagree": 0}, "on_each_pair's_order": {"agree": 1, "disagree": 0, "too_close_to_tell": 2}, "mean_difference": 0.0633, "mean_absolute_difference_as_percent_of_the_mean_size": 0.0, "mean_absolute_difference_in_changes_between_members_as_percent_of_their_mean_size": 6.2}}}, {"quantity": "shift of the named atom's line from the free molecule's, in eV", "methods_and_checks": ["Plane-wave PAW DFT in VASP 6.6.1, as the difference of total energies with and without a core hole, corrected on a surface for the hole's periodic images. Each functional takes the same structure, which r²SCAN+rVV10 in our DFT code relaxed, mostly from a learned potential's proposal. Each element's binding energies are tied to one measured line, so the functionals' agreement on their size shows little, and it's their changes between members that test them. The runs have a frozen core, and on our test molecules r²SCAN's 2p shifts of Al, Si, P and S were on average 6 to 7% larger than all-electron PySCF's, by up to 0.6 eV, and some metals' were off by as large a share or more. A small shift whose initial- and final-state parts nearly cancel can be off by a larger one. A member with unlike atoms of an element gives the sort that its note names. Unless the quantity names an element, that atom can be of another element from one member to the next, as the one that binds comes first. Outside metals each face has its own zero, its vacuum level, so a change of binding energy between faces includes that of their potentials, and spectra wouldn't show it as it stands. Members can differ in their site and coverage, and their own records have the known errors."], "members": [{"member": "MeOH", "note": "1s of O in MeOH, bonded to H and C, and to 2 Ta of the surface; counted from free MeOH's O bonded to H and C", "r²SCAN": -0.4, "RPBE": -0.65, "PBEsol": -0.43}, {"member": "EtOH", "note": "1s of O in EtOH, bonded to H and C, and to 2 Ta of the surface; counted from free EtOH's O bonded to H and C", "r²SCAN": -0.13, "RPBE": -0.35, "PBEsol": -0.14}, {"member": "iPrOH", "note": "1s of O in iPrOH, bonded to H and C, and to 2 Ta of the surface; counted from free iPrOH's O bonded to H and C", "r²SCAN": 0.04, "RPBE": -0.16, "PBEsol": 0.03}], "agreement": {"margin": 0.1, "all methods": {"on_each_member's_sign": {"agree": 2, "disagree": 0, "too_close_to_tell": 1}, "on_each_pair's_order": {"agree": 3, "disagree": 0}}, "RPBE against r²SCAN": {"on_each_member's_sign": {"agree": 2, "disagree": 0, "too_close_to_tell": 1}, "on_each_pair's_order": {"agree": 3, "disagree": 0}, "mean_difference": -0.223, "mean_absolute_difference_as_percent_of_the_mean_size": 117.5, "mean_absolute_difference_in_changes_between_members_as_percent_of_their_mean_size": 11.4}, "PBEsol against r²SCAN": {"on_each_member's_sign": {"agree": 2, "disagree": 0, "too_close_to_tell": 1}, "on_each_pair's_order": {"agree": 3, "disagree": 0}, "mean_difference": -0.0167, "mean_absolute_difference_as_percent_of_the_mean_size": 8.8, "mean_absolute_difference_in_changes_between_members_as_percent_of_their_mean_size": 4.5}}}, {"quantity": "C 1s binding energy from the Fermi level, in eV", "methods_and_checks": ["Plane-wave PAW DFT in VASP 6.6.1, as the difference of total energies with and without a core hole, corrected on a surface for the hole's periodic images. Each functional takes the same structure, which r²SCAN+rVV10 in our DFT code relaxed, mostly from a learned potential's proposal. Each element's binding energies are tied to one measured line, so the functionals' agreement on their size shows little, and it's their changes between members that test them. The runs have a frozen core, and on our test molecules r²SCAN's 2p shifts of Al, Si, P and S were on average 6 to 7% larger than all-electron PySCF's, by up to 0.6 eV, and some metals' were off by as large a share or more. A small shift whose initial- and final-state parts nearly cancel can be off by a larger one. A member with unlike atoms of an element gives the sort that its note names. Unless the quantity names an element, that atom can be of another element from one member to the next, as the one that binds comes first. Outside metals each face has its own zero, its vacuum level, so a change of binding energy between faces includes that of their potentials, and spectra wouldn't show it as it stands. Members can differ in their site and coverage, and their own records have the known errors."], "members": [{"member": "MeOH", "note": "1s of C in MeOH, bonded to 3 H and O", "r²SCAN": 286.52, "RPBE": 286.41, "PBEsol": 286.36}, {"member": "EtOH", "note": "1s of C in EtOH, bonded to 2 H, O and C", "r²SCAN": 286.6, "RPBE": 286.5, "PBEsol": 286.48}, {"member": "iPrOH", "note": "1s of C in iPrOH, bonded to H, 2 C and O", "r²SCAN": 286.68, "RPBE": 286.58, "PBEsol": 286.6}], "agreement": {"margin": 0.1, "all methods": {"on_each_member's_sign": {"agree": 3, "disagree": 0}, "on_each_pair's_order": {"agree": 1, "disagree": 0, "too_close_to_tell": 2}}, "RPBE against r²SCAN": {"on_each_member's_sign": {"agree": 3, "disagree": 0}, "on_each_pair's_order": {"agree": 1, "disagree": 0, "too_close_to_tell": 2}, "mean_difference": -0.103, "mean_absolute_difference_as_percent_of_the_mean_size": 0.0, "mean_absolute_difference_in_changes_between_members_as_percent_of_their_mean_size": 6.2}, "PBEsol against r²SCAN": {"on_each_member's_sign": {"agree": 3, "disagree": 0}, "on_each_pair's_order": {"agree": 1, "disagree": 0, "too_close_to_tell": 2}, "mean_difference": -0.12, "mean_absolute_difference_as_percent_of_the_mean_size": 0.0, "mean_absolute_difference_in_changes_between_members_as_percent_of_their_mean_size": 50.0}}}, {"quantity": "shift from the substrate's own line, of a surface atom that the species has changed, in eV", "methods_and_checks": ["Plane-wave PAW DFT in VASP 6.6.1, as the difference of total energies with and without a core hole, corrected on a surface for the hole's periodic images. Each functional takes the same structure, which r²SCAN+rVV10 in our DFT code relaxed, mostly from a learned potential's proposal. Each element's binding energies are tied to one measured line, so the functionals' agreement on their size shows little, and it's their changes between members that test them. The runs have a frozen core, and on our test molecules r²SCAN's 2p shifts of Al, Si, P and S were on average 6 to 7% larger than all-electron PySCF's, by up to 0.6 eV, and some metals' were off by as large a share or more. A small shift whose initial- and final-state parts nearly cancel can be off by a larger one. A member with unlike atoms of an element gives the sort that its note names. Unless the quantity names an element, that atom can be of another element from one member to the next, as the one that binds comes first. Outside metals each face has its own zero, its vacuum level, so a change of binding energy between faces includes that of their potentials, and spectra wouldn't show it as it stands. Members can differ in their site and coverage, and their own records have the known errors."], "members": [{"member": "MeOH", "note": "4f7/2 of surface Ta bonded to 10 Ta, and to O of the species", "r²SCAN": 0.52, "RPBE": 0.49, "PBEsol": 0.5}, {"member": "EtOH", "note": "4f7/2 of surface Ta bonded to 10 Ta, and to O of the species", "r²SCAN": 0.52, "RPBE": 0.49, "PBEsol": 0.51}, {"member": "iPrOH", "note": "4f7/2 of surface Ta bonded to 10 Ta, and to O of the species", "r²SCAN": 0.52, "RPBE": 0.49, "PBEsol": 0.51}], "agreement": {"margin": 0.1, "all methods": {"on_each_member's_sign": {"agree": 3, "disagree": 0}, "on_each_pair's_order": {"agree": 0, "disagree": 0, "too_close_to_tell": 3}}, "RPBE against r²SCAN": {"on_each_member's_sign": {"agree": 3, "disagree": 0}, "on_each_pair's_order": {"agree": 0, "disagree": 0, "too_close_to_tell": 3}, "mean_difference": -0.03, "mean_absolute_difference_as_percent_of_the_mean_size": 5.8, "mean_absolute_difference_in_changes_between_members_as_percent_of_their_mean_size": null}, "PBEsol against r²SCAN": {"on_each_member's_sign": {"agree": 3, "disagree": 0}, "on_each_pair's_order": {"agree": 0, "disagree": 0, "too_close_to_tell": 3}, "mean_difference": -0.0133, "mean_absolute_difference_as_percent_of_the_mean_size": 2.6, "mean_absolute_difference_in_changes_between_members_as_percent_of_their_mean_size": null}}}]}